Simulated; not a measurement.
{"formula": "ScGa(BO3)2", "space_group": "R-3", "property": "effective masses", "method": {"name": "r²SCAN without spin–orbit coupling or phonons, as the bare bands' conductivity masses, averaged over each edge's carriers at 300 K", "program": "The DFT code and BoltzTraP2 26.3.1"}, "notes": ["A carrier's mass is the harmonic mean over directions.", "The distance to the next band is the least at one k-point, among the states within 0.1 eV of the edge.", "Coordinates of k are in the reciprocal axes of the conventional cell.", "The remaining notes are on the crystal's structure and ground state.", "The gap in r²SCAN is typically 20 to 30% too narrow, by our tests."], "caution": "Some of these results are doubtful; see the notes after them.", "values": {"electron_mass_mₑ": 3.9, "electron_masses_by_direction_mₑ": {"in the ab plane": 3.1, "along c": 7.7}, "electron_density_of_states_mass_mₑ": 7.4, "effective_density_of_conduction_states_at_300_K_per_cm3": 5e+20, "conduction_bottom_at": "zone-boundary point k = (0, 0.5, 1)", "distance_to_the_next_conduction_band_eV": 0.03, "hole_mass_mₑ": 2.4, "hole_masses_by_direction_mₑ": {"in the ab plane": 2.0, "along c": 4.0}, "hole_density_of_states_mass_mₑ": 7.0, "effective_density_of_valence_states_at_300_K_per_cm3": 4.6e+20, "valence_top_at": "zone-boundary point k = (0.5, 0, 0.5)", "distance_to_the_next_valence_band_eV": 0.0}, "structure": {"cell": {"a": 4.659, "c": 14.808}, "sites": [["Sc", "3a", 0, 0, 0], ["Ga", "3b", 0, 0, 0.5], ["B", "6c", 0, 0, 0.2442], ["O", "18f", 0.0129, 0.3018, 0.2461]], "relaxed_in": "r²SCAN", "starting_structure": "a calculated one, made by putting other elements into a structure from the Materials Project or the Crystallography Open Database and relaxing it with the learned potential PET-OMat"}, "ground_state": {"method": "r²SCAN", "program": "dft", "energy_above_hull_meV_per_atom": 0, "magnetic_order": "none"}, "notes_on_the_results": {"on_the_method": {"known_error": "We have no test on bands as narrow as its electrons', whose masses depend strongly on the functional, and whose real carriers often hop as small polarons, while in our tests the holes' masses of nine semiconductors were 13% off HSE06's."}}, "run_times": {"this_property": ["r²SCAN single point with band energies (10 atoms, 100 k-points, bands at 114 k-points): 8 s on 4 vCPUs (AMD EPYC).", "r²SCAN single point with band energies, 4 runs (10 atoms, 100 k-points): from 6 s (bands at 264 k-points) to 7 s (bands at 320 k-points) on 16 vCPUs (AMD EPYC), summing to 27 s.", "BoltzTraP2, band interpolation and Boltzmann transport (10 atoms, 5 bands, 626 irreducible k-points): 11 s on 4 vCPUs (AMD EPYC).", "Together these used 8.5 vCPU-minutes."]}}